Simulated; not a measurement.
{"material": "Pd₅B₂ on N-terminated diamond(111)", "family": "contacts to diamond", "design": {"semiconductor": "diamond", "face": "(111)", "contact": "Pd5B2", "termination": "N"}, "name": "Pd₅B₂ on N-terminated diamond(111)", "semiconductor": "diamond", "semiconductor_face": "(111)", "contact": "Pd5B2", "contact_structure": "relaxed from COD 1525620", "contact_space_group": "C2/c", "spin": "none, so any magnetic order is left out", "terminating_element": "N", "segregated_element": null, "method": "Periodic cells of alternating semiconductor and contact, each with two interfaces and its own orientation of the contact, which takes the strain. The learned potential PET-MAD chose each cell's endings and arrangement. Our DFT code then relaxed all but the semiconductor's middle in r²SCAN (PAW, 480 eV). A barrier joins r²SCAN's Fermi level to the bulk's HSE06 band edges through the electrostatic potential in that middle, with spin–orbit coupling in the valence edge. It and the interface energy are means of the cell's two interfaces. The interface energy is against the bulk semiconductor and the strained contact, whose strain energy is the learned potential's, at the chemical potentials given, which are in the middle of any range that is left free, and against the pure element for any added atoms. That with no reservoir has each cell at the potentials that favour it least, of those that the two crystals allow. A relaxation has settled once its forces are under 0.12 eV/Å and the next step promises under 0.03 eV, or once they are under 0.35 eV/Å and two steps have gained under 0.03 eV.", "check_against_measurements": {"summary": "This method failed its comparison with measurements on such contacts. Against published hole barriers of 38 contacts on bare or terminated diamond, it was 0.62 eV off (root mean square), and 0.31 eV too high on average. The difference between two contacts or terminations was 0.66 eV off, which ties with the 0.67 eV of predicting none. Compounds and interface energies are unchecked. That comparison came before terminated faces were made to keep their order, and a rerun of most of those cases was no better. The calculated gap is 5.30 eV, against a measured 5.47 (as quoted by Baumann and Nemanich, Journal of Applied Physics 83, 2072, 1998). So these values are this method's, and aren't known to be a real contact's.", "properties": {}}, "notes": ["every interface is clean and at 0 K; the search lets the outer 3 to 4 Å of each crystal mix, which for a reactive metal can take up most or all of the contact, as that may be only 11 Å thick", "the search is short and can miss the lowest arrangement, and the barriers have no image lowering or band bending", "the k-mesh is shifted to leave out the zone's centre, so states at a band's very edge aren't sampled; a negative barrier means that the Fermi level lies in the band, and its size is rough", "VASP supplied the band edges' small steps from the k-mesh to the true extrema, and the spin–orbit shift", "each face has one terminating atom for each of its outer atoms, and the search favoured arrangements that keep that layer on it under the contact"], "caution": "Some of these results are doubtful; see the notes after them.", "electron_barrier_eV": 0.66, "hole_barrier_eV": 4.64, "hse06_band_gap_eV": 5.3, "interface_energy_J_per_m2": 4.41, "interface_energy_with_no_reservoir_J_per_m2": 4.53, "values_are": "means over the cells", "cells_without_a_result": 0, "barrier_standard_error_eV": 0.11, "barrier_standard_error_is": "from these cells' scatter", "chemical_potentials_against_the_elements_eV": {"C": 0.0, "Pd": -0.19, "B": -0.47}, "cells": [{"contact_face": "(111)", "contact_strains_percent": [2.3, -4.1], "area_angstrom2": 49.4, "formula": "C180B12N18Pd36", "electron_barrier_eV": 0.58, "hole_barrier_eV": 4.71, "interface_energy_J_per_m2": 4.42, "k_mesh": [4, 4, 1], "largest_force_eV_per_angstrom": 0.216, "relaxation_settled": true, "thickest_mixed_layer_angstrom": 0.0, "contact_atoms": 48, "contact_atoms_over_3.6_angstrom_from_the_semiconductors": 43, "structure_from_the_learned_potential": {"lattice_angstrom": [[-1.259, -6.541, 0.0], [7.553, 0.0, 0.0], [-0.294, -0.388, 36.787]], "species": ["Pd", "B", "Pd", "Pd", "B", "B", "Pd", "B", "Pd", "Pd", "Pd", "Pd", "Pd", "Pd", "N", "N", "N", "N", "N", "N", "N", "N", "N", "C", "C", "C", "C", "C", "C", "C", "C", "C", "C", "C", "C", "C", "C", "C", "C", "C", "C", "C", "C", "C", "C", "C", "C", "C", "C", "C", "C", "C", "C", "C", "C", "C", "C", "C", "C", "C", "C", "C", "C", "C", "C", "C", "C", "C", "C", "C", "C", "C", "C", "C", "C", "C", "C", "C", "C", "C", "C", "C", "C", "C", "C", "C", "C", "C", "C", "C", "C", "C", "C", "C", "C", "C", "C", "C", "C", "C", "C", "C", "C", "C", "C", "C", "C", "C", "C", "C", "C", "C", "C", "C", "C", "C", "C", "C", "C", "C", "C", "C", "C", "C", "C", "C", "C", "C", "C", "C", "C", "C", "C", "C", "C", "C", "C", "C", "C", "C", "C", "C", "C", "C", "C", "C", "C", "C", "C", "C", "C", "C", "C", "C", "C", "C", "C", "C", "C", "C", "C", "C", "C", "C", "C", "C", "C", "C", "C", "C", "C", "C", "C", "C", "C", "C", "C", "C", "C", "C", "C", "C", "C", "C", "C", "C", "C", "C", "C", "C", "C", "C", "C", "C", "C", "C", "C", "C", "C", "C", "C", "C", "C", "N", "N", "N", "N", "N", "N", "N", "N", "N", "Pd", "Pd", "Pd", "Pd", "Pd", "Pd", "B", "Pd", "B", "Pd", "B", "Pd", "B", "Pd", "Pd", "Pd", "Pd", "Pd", "Pd", "Pd", "B", "Pd", "Pd", "B", "B", "Pd", "Pd", "B", "Pd", "Pd", "Pd", "Pd", "Pd", "Pd"], "cartesian_positions_angstrom": [[1.177, -3.574, -15.239], [1.704, -0.839, -15.157], [2.242, -6.144, -14.986], [4.956, -5.286, -14.862], [5.154, -0.886, -14.827], [3.285, -3.97, -14.8], [7.248, -1.346, -14.589], [6.737, -4.023, -14.404], [4.963, -2.817, -13.82], [-0.146, -5.785, -13.54], [2.413, -1.672, -13.428], [2.624, -4.365, -12.91], [5.131, -0.284, -12.858], [0.018, -3.208, -12.71], [5.034, -0.001, -10.547], [2.53, -4.364, -10.544], [6.294, -2.193, -10.514], [2.505, -0.012, -10.526], [7.556, -0.005, -10.531], [1.251, -2.188, -10.517], [0.0, -4.346, -10.517], [3.775, -2.17, -10.524], [5.028, -4.358, -10.503], [2.499, -5.824, -10.02], [-0.009, -5.822, -10.016], [5.05, -5.814, -10.008], [3.784, -3.618, -10.008], [-0.005, -1.452, -10.002], [5.038, -1.459, -10.005], [1.264, -3.635, -10.006], [2.513, -1.456, -10.001], [6.284, -3.641, -9.99], [2.521, -5.818, -8.481], [5.03, -5.819, -8.474], [3.774, -3.636, -8.476], [5.032, -1.456, -8.472], [0.001, -1.461, -8.472], [-0.001, -5.811, -8.478], [1.26, -3.638, -8.475], [2.513, -1.451, -8.47], [6.292, -3.645, -8.466], [6.294, -0.732, -7.963], [6.292, -5.096, -7.955], [-0.003, -2.914, -7.961], [2.516, -2.906, -7.966], [3.775, -5.088, -7.962], [1.261, -5.092, -7.966], [3.775, -0.729, -7.959], [5.036, -2.912, -7.96], [1.253, -0.726, -7.963], [6.295, -0.73, -6.421], [6.3, -5.094, -6.413], [2.519, -2.912, -6.423], [0.001, -2.906, -6.419], [3.778, -5.088, -6.419], [3.776, -0.735, -6.417], [1.26, -5.091, -6.421], [5.039, -2.912, -6.418], [1.263, -0.73, -6.42], [6.296, -6.548, -5.908], [0.004, -4.36, -5.907], [1.263, -2.184, -5.906], [2.518, -4.364, -5.905], [2.522, -0.002, -5.909], [5.039, -4.366, -5.907], [6.295, -2.181, -5.905], [3.778, -2.189, -5.91], [5.034, -0.002, -5.911], [5.036, -4.37, -4.363], [1.262, -2.181, -4.36], [0.001, -4.361, -4.362], [7.553, -0.005, -4.364], [2.518, -0.004, -4.363], [6.294, -2.18, -4.361], [2.517, -4.365, -4.361], [3.774, -2.189, -4.366], [3.776, -6.545, -4.367], [2.523, -1.456, -3.85], [5.03, -1.46, -3.852], [2.518, -5.819, -3.851], [1.26, -3.637, -3.851], [0.0, -1.456, -3.852], [5.035, -5.823, -3.851], [3.778, -3.642, -3.853], [-0.001, -5.817, -3.852], [6.292, -3.637, -3.851], [2.518, -1.454, -2.313], [5.036, -1.454, -2.313], [2.518, -5.814, -2.313], [1.259, -3.634, -2.313], [0.0, -1.454, -2.313], [5.036, -5.814, -2.313], [3.777, -3.634, -2.313], [0.0, -5.814, -2.313], [6.294, -3.634, -2.313], [3.777, -0.727, -1.799], [6.294, -0.727, -1.799], [3.777, -5.088, -1.799], [2.518, -2.907, -1.799], [1.259, -0.727, -1.799], [6.294, -5.088, -1.799], [5.036, -2.907, -1.799], [1.259, -5.088, -1.799], [0.0, -2.907, -1.799], [3.777, -0.727, -0.257], [6.294, -0.727, -0.257], [3.777, -5.088, -0.257], [2.518, -2.907, -0.257], [1.259, -0.727, -0.257], [6.294, -5.088, -0.257], [5.036, -2.907, -0.257], [1.259, -5.088, -0.257], [0.0, -2.907, -0.257], [5.036, 0.0, 0.257], [0.0, 0.0, 0.257], [5.036, -4.361, 0.257], [3.777, -2.18, 0.257], [2.518, 0.0, 0.257], [0.0, -4.361, 0.257], [6.294, -2.18, 0.257], [2.518, -4.361, 0.257], [1.259, -2.18, 0.257], [5.036, 0.0, 1.799], [0.0, 0.0, 1.799], [5.036, -4.361, 1.799], [3.777, -2.18, 1.799], [2.518, 0.0, 1.799], [0.0, -4.361, 1.799], [6.294, -2.18, 1.799], [2.518, -4.361, 1.799], [1.259, -2.18, 1.799], [5.036, -5.814, 2.313], [0.0, -5.814, 2.313], [6.294, -3.634, 2.313], [5.036, -1.454, 2.313], [2.518, -5.814, 2.313], [1.259, -3.634, 2.313], [0.0, -1.454, 2.313], [3.777, -3.634, 2.313], [2.518, -1.454, 2.313], [5.038, -5.814, 3.853], [-0.001, -5.814, 3.852], [6.294, -3.634, 3.853], [5.035, -1.453, 3.852], [2.517, -5.814, 3.852], [1.258, -3.635, 3.852], [0.0, -1.453, 3.849], [3.779, -3.635, 3.853], [2.518, -1.456, 3.85], [2.518, -2.91, 4.36], [0.001, -2.905, 4.36], [6.295, -5.087, 4.363], [1.258, -5.087, 4.36], [5.035, -2.905, 4.366], [1.26, -0.728, 4.36], [6.295, -0.727, 4.363], [3.774, -0.726, 4.362], [3.777, -5.089, 4.363], [2.519, -2.908, 5.905], [3.776, -5.086, 5.906], [-0.0, -2.906, 5.904], [1.256, -0.726, 5.904], [3.778, -0.726, 5.905], [1.261, -5.087, 5.905], [6.293, -0.727, 5.908], [5.038, -2.905, 5.91], [6.296, -5.086, 5.908], [2.518, -4.358, 6.419], [-1.261, -6.541, 6.416], [3.779, -2.181, 6.415], [3.776, -6.54, 6.417], [1.26, -2.18, 6.415], [6.296, -2.18, 6.423], [1.259, -6.543, 6.416], [5.037, -4.359, 6.415], [0.002, -4.359, 6.418], [6.292, -6.541, 7.957], [3.778, -6.546, 7.958], [1.26, -2.18, 7.958], [6.292, -2.181, 7.965], [2.52, -4.363, 7.962], [3.779, -2.183, 7.96], [5.036, -4.359, 7.958], [2.517, 0.001, 7.959], [-0.0, -4.361, 7.961], [2.522, -1.455, 8.47], [-0.001, -5.815, 8.47], [5.033, -5.811, 8.47], [0.0, -1.453, 8.471], [5.035, -1.454, 8.475], [2.524, -5.816, 8.474], [6.292, -3.636, 8.476], [1.261, -3.634, 8.472], [3.777, -3.635, 8.475], [5.041, -5.819, 9.997], [0.005, -5.816, 9.995], [0.005, -1.457, 9.998], [2.51, -5.821, 10.007], [2.519, -1.44, 10.004], [5.037, -1.467, 10.01], [1.251, -3.644, 10.005], [6.298, -3.624, 10.014], [3.775, -3.638, 10.016], [3.781, -0.733, 10.521], [5.029, -2.916, 10.53], [1.257, -0.722, 10.508], [1.253, -5.096, 10.51], [6.302, -0.724, 10.517], [0.003, -2.906, 10.515], [6.295, -5.097, 10.52], [3.776, -5.096, 10.545], [2.512, -2.895, 10.533], [6.128, -6.338, 12.711], [2.33, -2.689, 12.85], [3.554, -5.154, 12.913], [4.989, -1.315, 13.43], [6.262, -3.758, 13.538], [2.449, -0.17, 13.824], [-0.59, -5.513, 14.396], [0.155, -1.656, 14.586], [2.863, -5.559, 14.788], [1.19, -4.238, 14.845], [2.247, -2.106, 14.823], [3.901, -3.386, 15.011], [5.696, -2.146, 15.16], [4.97, -5.959, 15.246], [4.018, -0.906, 16.017], [6.371, -3.782, 16.314], [0.068, -6.307, 16.349], [1.65, -2.426, 16.909], [2.882, -4.964, 16.992], [6.55, -1.306, 17.297], [4.787, -0.136, 17.998], [4.304, -2.799, 18.068], [5.34, -5.391, 18.346], [0.701, -0.152, 18.359], [6.411, -3.225, 18.42], [0.506, -4.528, 18.442], [2.808, -0.579, 18.719], [2.323, -3.239, 18.786], [0.566, -2.073, 19.492], [2.959, -4.953, 19.797], [5.46, -0.948, 19.875], [5.787, -3.608, 20.428], [-0.514, -6.136, 20.47], [3.095, -2.468, 20.776]]}, "structure_relaxed_in_r2scan": {"lattice_angstrom": [[-1.259, -6.541, 0.0], [7.553, 0.0, 0.0], [-0.434, -0.573, 37.62]], "species": ["Pd", "B", "Pd", "Pd", "B", "B", "Pd", "B", "Pd", "Pd", "Pd", "Pd", "Pd", "Pd", "N", "N", "N", "N", "N", "N", "N", "N", "N", "C", "C", "C", "C", "C", "C", "C", "C", "C", "C", "C", "C", "C", "C", "C", "C", "C", "C", "C", "C", "C", "C", "C", "C", "C", "C", "C", "C", "C", "C", "C", "C", "C", "C", "C", "C", "C", "C", "C", "C", "C", "C", "C", "C", "C", "C", "C", "C", "C", "C", "C", "C", "C", "C", "C", "C", "C", "C", "C", "C", "C", "C", "C", "C", "C", "C", "C", "C", "C", "C", "C", "C", "C", "C", "C", "C", "C", "C", "C", "C", "C", "C", "C", "C", "C", "C", "C", "C", "C", "C", "C", "C", "C", "C", "C", "C", "C", "C", "C", "C", "C", "C", "C", "C", "C", "C", "C", "C", "C", "C", "C", "C", "C", "C", "C", "C", "C", "C", "C", "C", "C", "C", "C", "C", "C", "C", "C", "C", "C", "C", "C", "C", "C", "C", "C", "C", "C", "C", "C", "C", "C", "C", "C", "C", "C", "C", "C", "C", "C", "C", "C", "C", "C", "C", "C", "C", "C", "C", "C", "C", "C", "C", "C", "C", "C", "C", "C", "C", "C", "C", "C", "C", "C", "C", "C", "C", "C", "C", "C", "C", "N", "N", "N", "N", "N", "N", "N", "N", "N", "Pd", "Pd", "Pd", "Pd", "Pd", "Pd", "B", "Pd", "B", "Pd", "B", "Pd", "B", "Pd", "Pd", "Pd", "Pd", "Pd", "Pd", "Pd", "B", "Pd", "Pd", "B", "B", "Pd", "Pd", "B", "Pd", "Pd", "Pd", "Pd", "Pd", "Pd"], "cartesian_positions_angstrom": [[1.25, -3.473, -15.734], [1.807, -0.781, -15.727], [2.335, -6.071, -15.489], [5.04, -5.166, -15.217], [5.29, -0.699, -15.21], [3.364, -3.851, -15.319], [7.345, -1.208, -15.018], [6.826, -3.834, -14.815], [5.049, -2.672, -14.28], [0.036, -5.607, -14.039], [2.447, -1.564, -13.919], [2.724, -4.249, -13.443], [5.132, -0.215, -13.231], [0.16, -3.054, -13.126], [5.035, -0.001, -10.546], [2.515, -4.361, -10.531], [6.291, -2.187, -10.514], [2.514, -0.003, -10.518], [7.552, -0.004, -10.517], [1.25, -2.18, -10.525], [0.001, -4.36, -10.524], [3.776, -2.182, -10.52], [5.036, -4.363, -10.517], [2.51, -5.818, -10.03], [-0.004, -5.82, -10.024], [5.041, -5.814, -10.025], [3.78, -3.633, -10.024], [-0.008, -1.455, -10.017], [5.034, -1.458, -10.028], [1.255, -3.63, -10.02], [2.515, -1.457, -10.024], [6.293, -3.64, -10.02], [2.517, -5.816, -8.485], [5.031, -5.819, -8.48], [3.771, -3.637, -8.479], [5.032, -1.455, -8.484], [0.0, -1.455, -8.476], [-0.001, -5.813, -8.48], [1.259, -3.636, -8.478], [2.514, -1.454, -8.48], [6.293, -3.638, -8.479], [6.291, -0.731, -7.967], [6.291, -5.092, -7.968], [-0.002, -2.91, -7.966], [2.515, -2.907, -7.965], [3.774, -5.091, -7.969], [1.258, -5.09, -7.968], [3.775, -0.728, -7.967], [5.033, -2.91, -7.966], [1.257, -0.725, -7.966], [6.292, -0.726, -6.425], [6.294, -5.093, -6.426], [2.515, -2.912, -6.422], [-0.001, -2.908, -6.424], [3.774, -5.089, -6.426], [3.775, -0.73, -6.423], [1.256, -5.091, -6.426], [5.035, -2.913, -6.421], [1.258, -0.731, -6.424], [6.294, -6.546, -5.911], [-0.002, -4.363, -5.911], [1.258, -2.183, -5.908], [2.514, -4.366, -5.91], [2.516, -0.003, -5.911], [5.035, -4.369, -5.909], [6.293, -2.18, -5.909], [3.774, -2.185, -5.91], [5.033, -0.001, -5.911], [5.035, -4.365, -4.367], [1.26, -2.18, -4.368], [-0.001, -4.362, -4.368], [7.554, -0.002, -4.37], [2.517, -0.003, -4.37], [6.293, -2.181, -4.366], [2.518, -4.359, -4.369], [3.778, -2.184, -4.368], [3.776, -6.541, -4.37], [2.52, -1.456, -3.854], [5.034, -1.454, -3.854], [2.516, -5.814, -3.855], [1.258, -3.634, -3.854], [0.0, -1.455, -3.854], [5.036, -5.819, -3.854], [3.778, -3.637, -3.852], [-0.0, -5.817, -3.854], [6.293, -3.636, -3.854], [2.518, -1.454, -2.313], [5.036, -1.454, -2.313], [2.518, -5.814, -2.313], [1.259, -3.634, -2.313], [0.0, -1.454, -2.313], [5.036, -5.814, -2.313], [3.777, -3.634, -2.313], [0.0, -5.814, -2.313], [6.294, -3.634, -2.313], [3.777, -0.727, -1.799], [6.294, -0.727, -1.799], [3.777, -5.088, -1.799], [2.518, -2.907, -1.799], [1.259, -0.727, -1.799], [6.294, -5.088, -1.799], [5.036, -2.907, -1.799], [1.259, -5.088, -1.799], [0.0, -2.907, -1.799], [3.777, -0.727, -0.257], [6.294, -0.727, -0.257], [3.777, -5.088, -0.257], [2.518, -2.907, -0.257], [1.259, -0.727, -0.257], [6.294, -5.088, -0.257], [5.036, -2.907, -0.257], [1.259, -5.088, -0.257], [0.0, -2.907, -0.257], [5.036, 0.0, 0.257], [0.0, 0.0, 0.257], [5.036, -4.361, 0.257], [3.777, -2.18, 0.257], [2.518, 0.0, 0.257], [0.0, -4.361, 0.257], [6.294, -2.18, 0.257], [2.518, -4.361, 0.257], [1.259, -2.18, 0.257], [5.036, 0.0, 1.799], [0.0, 0.0, 1.799], [5.036, -4.361, 1.799], [3.777, -2.18, 1.799], [2.518, 0.0, 1.799], [0.0, -4.361, 1.799], [6.294, -2.18, 1.799], [2.518, -4.361, 1.799], [1.259, -2.18, 1.799], [5.036, -5.814, 2.313], [0.0, -5.814, 2.313], [6.294, -3.634, 2.313], [5.036, -1.454, 2.313], [2.518, -5.814, 2.313], [1.259, -3.634, 2.313], [0.0, -1.454, 2.313], [3.777, -3.634, 2.313], [2.518, -1.454, 2.313], [5.037, -5.811, 3.855], [0.001, -5.813, 3.854], [6.296, -3.631, 3.855], [5.036, -1.452, 3.854], [2.518, -5.815, 3.854], [1.26, -3.633, 3.855], [0.0, -1.45, 3.855], [3.778, -3.632, 3.854], [2.516, -1.452, 3.855], [2.518, -2.906, 4.37], [0.001, -2.905, 4.37], [6.296, -5.085, 4.368], [1.26, -5.088, 4.368], [5.036, -2.906, 4.369], [1.259, -0.725, 4.371], [6.293, -0.724, 4.368], [3.776, -0.728, 4.367], [3.776, -5.086, 4.369], [2.52, -2.902, 5.911], [3.778, -5.082, 5.91], [0.002, -2.904, 5.912], [1.258, -0.722, 5.912], [3.778, -0.724, 5.908], [1.261, -5.083, 5.91], [6.294, -0.723, 5.91], [5.038, -2.902, 5.91], [6.296, -5.082, 5.91], [2.519, -4.356, 6.425], [-1.261, -6.536, 6.425], [3.78, -2.177, 6.425], [3.776, -6.538, 6.424], [1.26, -2.177, 6.425], [6.296, -2.177, 6.423], [1.261, -6.538, 6.423], [5.037, -4.356, 6.424], [0.003, -4.358, 6.426], [6.295, -6.536, 7.968], [3.777, -6.536, 7.967], [1.259, -2.177, 7.968], [6.296, -2.176, 7.965], [2.52, -4.355, 7.968], [3.779, -2.174, 7.97], [5.037, -4.354, 7.968], [2.52, 0.004, 7.968], [0.001, -4.356, 7.969], [2.518, -1.453, 8.482], [0.002, -5.81, 8.48], [5.034, -5.808, 8.48], [0.0, -1.45, 8.48], [5.04, -1.448, 8.482], [2.521, -5.808, 8.484], [6.296, -3.628, 8.48], [1.262, -3.63, 8.484], [3.776, -3.629, 8.486], [5.039, -5.814, 10.022], [0.004, -5.808, 10.02], [0.006, -1.451, 10.02], [2.512, -5.813, 10.028], [2.519, -1.441, 10.027], [5.032, -1.45, 10.027], [1.247, -3.634, 10.029], [6.295, -3.626, 10.023], [3.786, -3.627, 10.033], [3.777, -0.721, 10.527], [5.04, -2.9, 10.523], [1.259, -0.718, 10.518], [1.258, -5.084, 10.521], [6.301, -0.724, 10.526], [-0.003, -2.902, 10.519], [6.295, -5.087, 10.519], [3.777, -5.086, 10.54], [2.515, -2.901, 10.55], [6.07, -6.449, 13.064], [2.385, -2.742, 13.153], [3.509, -5.258, 13.348], [5.039, -1.399, 13.841], [6.202, -3.887, 13.956], [2.444, -0.284, 14.199], [-0.589, -5.653, 14.749], [0.155, -1.76, 14.947], [2.877, -5.649, 15.234], [1.198, -4.336, 15.137], [2.218, -2.254, 15.141], [3.904, -3.443, 15.41], [5.69, -2.191, 15.643], [4.984, -6.037, 15.656], [4.029, -0.976, 16.428], [6.421, -3.863, 16.7], [0.09, -6.388, 16.72], [1.636, -2.504, 17.262], [2.82, -5.046, 17.372], [6.522, -1.398, 17.687], [4.773, -0.2, 18.407], [4.272, -2.894, 18.419], [5.326, -5.477, 18.694], [0.69, -0.231, 18.726], [6.367, -3.316, 18.814], [0.476, -4.608, 18.843], [2.787, -0.65, 19.119], [2.287, -3.344, 19.137], [0.533, -2.147, 19.854], [2.981, -5.041, 20.168], [5.424, -1.037, 20.282], [5.713, -3.698, 20.82], [-0.617, -6.223, 20.837], [3.028, -2.567, 21.105]]}}, {"contact_face": "(111)", "contact_strains_percent": [2.3, -4.1], "area_angstrom2": 49.4, "formula": "C144B12N18Pd36", "electron_barrier_eV": 0.56, "hole_barrier_eV": 4.73, "interface_energy_J_per_m2": 4.42, "k_mesh": [4, 4, 1], "largest_force_eV_per_angstrom": 0.176, "relaxation_settled": true, "thickest_mixed_layer_angstrom": 0.0, "contact_atoms": 48, "contact_atoms_over_3.6_angstrom_from_the_semiconductors": 43, "structure_from_the_learned_potential": {"lattice_angstrom": [[-1.259, -6.541, 0.0], [7.553, 0.0, 0.0], [1.511, -0.567, 32.63]], "species": ["Pd", "B", "Pd", "B", "Pd", "B", "Pd", "B", "Pd", "Pd", "Pd", "Pd", "Pd", "Pd", "N", "N", "N", "N", "N", "N", "N", "N", "N", "C", "C", "C", "C", "C", "C", "C", "C", "C", "C", "C", "C", "C", "C", "C", "C", "C", "C", "C", "C", "C", "C", "C", "C", "C", "C", "C", "C", "C", "C", "C", "C", "C", "C", "C", "C", "C", "C", "C", "C", "C", "C", "C", "C", "C", "C", "C", "C", "C", "C", "C", "C", "C", "C", "C", "C", "C", "C", "C", "C", "C", "C", "C", "C", "C", "C", "C", "C", "C", "C", "C", "C", "C", "C", "C", "C", "C", "C", "C", "C", "C", "C", "C", "C", "C", "C", "C", "C", "C", "C", "C", "C", "C", "C", "C", "C", "C", "C", "C", "C", "C", "C", "C", "C", "C", "C", "C", "C", "C", "C", "C", "C", "C", "C", "C", "C", "C", "C", "C", "C", "C", "C", "C", "C", "C", "C", "C", "C", "C", "C", "C", "C", "C", "C", "C", "C", "C", "C", "C", "C", "C", "C", "C", "C", "N", "N", "N", "N", "N", "N", "N", "N", "N", "Pd", "Pd", "Pd", "Pd", "Pd", "Pd", "B", "Pd", "B", "Pd", "B", "Pd", "B", "Pd", "Pd", "Pd", "Pd", "Pd", "Pd", "Pd", "B", "Pd", "Pd", "B", "B", "Pd", "Pd", "B", "Pd", "Pd", "Pd", "Pd", "Pd", "Pd"], "cartesian_positions_angstrom": [[2.618, 0.049, -13.157], [2.088, -2.696, -13.037], [0.296, -3.93, -12.897], [6.199, -2.639, -12.742], [5.13, -4.779, -12.785], [-0.758, -6.097, -12.728], [4.098, -2.171, -12.508], [3.347, -6.035, -12.326], [6.377, -0.706, -11.734], [2.704, -4.27, -11.43], [1.363, -1.869, -11.313], [-0.103, -5.721, -10.837], [6.2, -3.252, -10.782], [3.766, -0.302, -10.635], [-0.002, -5.818, -8.483], [6.293, -3.621, -8.486], [1.261, -3.634, -8.461], [3.775, -3.635, -8.459], [2.529, -5.82, -8.463], [2.516, -1.452, -8.463], [0.004, -1.458, -8.467], [5.033, -5.812, -8.456], [5.025, -1.449, -8.451], [1.263, -5.084, -7.961], [3.787, -5.082, -7.959], [6.287, -5.088, -7.964], [2.518, -2.91, -7.959], [1.254, -0.739, -7.963], [5.031, -2.9, -7.955], [0.01, -2.9, -7.958], [6.296, -0.725, -7.958], [3.771, -0.729, -7.931], [3.772, -5.091, -6.422], [1.259, -5.088, -6.421], [6.298, -5.083, -6.423], [2.517, -2.904, -6.421], [1.256, -0.72, -6.425], [5.036, -2.903, -6.419], [-0.004, -2.906, -6.424], [6.295, -0.726, -6.425], [3.774, -0.73, -6.408], [2.516, -4.359, -5.91], [5.033, -4.357, -5.909], [0.003, -4.359, -5.909], [1.258, -2.18, -5.909], [-0.005, 0.003, -5.912], [6.293, -2.174, -5.91], [1.258, -6.539, -5.905], [3.778, -6.544, -5.903], [3.774, -2.184, -5.903], [2.515, -4.361, -4.368], [0.001, -4.359, -4.368], [6.29, -6.541, -4.369], [1.26, -2.177, -4.368], [3.776, -6.542, -4.363], [1.259, -6.541, -4.366], [5.034, -4.364, -4.367], [3.779, -2.184, -4.368], [6.297, -2.182, -4.368], [2.52, -1.454, -3.858], [5.035, -1.456, -3.855], [2.518, -5.815, -3.859], [1.259, -3.629, -3.858], [0.005, -1.456, -3.854], [5.033, -5.812, -3.857], [3.776, -3.635, -3.856], [0.0, -5.816, -3.858], [6.293, -3.637, -3.857], [2.518, -1.454, -2.313], [5.036, -1.454, -2.313], [2.518, -5.814, -2.313], [1.259, -3.634, -2.313], [0.0, -1.454, -2.313], [5.036, -5.814, -2.313], [3.777, -3.634, -2.313], [0.0, -5.814, -2.313], [6.294, -3.634, -2.313], [3.777, -0.727, -1.799], [6.294, -0.727, -1.799], [3.777, -5.088, -1.799], [2.518, -2.907, -1.799], [1.259, -0.727, -1.799], [6.294, -5.088, -1.799], [5.036, -2.907, -1.799], [1.259, -5.088, -1.799], [0.0, -2.907, -1.799], [3.777, -0.727, -0.257], [6.294, -0.727, -0.257], [3.777, -5.088, -0.257], [2.518, -2.907, -0.257], [1.259, -0.727, -0.257], [6.294, -5.088, -0.257], [5.036, -2.907, -0.257], [1.259, -5.088, -0.257], [0.0, -2.907, -0.257], [5.036, 0.0, 0.257], [0.0, 0.0, 0.257], [5.036, -4.361, 0.257], [3.777, -2.18, 0.257], [2.518, 0.0, 0.257], [0.0, -4.361, 0.257], [6.294, -2.18, 0.257], [2.518, -4.361, 0.257], [1.259, -2.18, 0.257], [5.036, 0.0, 1.799], [0.0, 0.0, 1.799], [5.036, -4.361, 1.799], [3.777, -2.18, 1.799], [2.518, 0.0, 1.799], [0.0, -4.361, 1.799], [6.294, -2.18, 1.799], [2.518, -4.361, 1.799], [1.259, -2.18, 1.799], [5.036, -5.814, 2.313], [0.0, -5.814, 2.313], [6.294, -3.634, 2.313], [5.036, -1.454, 2.313], [2.518, -5.814, 2.313], [1.259, -3.634, 2.313], [0.0, -1.454, 2.313], [3.777, -3.634, 2.313], [2.518, -1.454, 2.313], [5.036, -5.821, 3.859], [0.001, -5.818, 3.859], [6.294, -3.639, 3.859], [5.036, -1.46, 3.857], [2.511, -5.815, 3.854], [1.253, -3.634, 3.857], [-0.007, -1.464, 3.86], [3.771, -3.636, 3.852], [2.513, -1.459, 3.853], [5.03, -2.913, 4.359], [-0.003, -2.913, 4.372], [2.514, -2.912, 4.369], [1.256, -5.087, 4.367], [6.294, -5.092, 4.367], [1.254, -0.735, 4.366], [6.291, -0.732, 4.365], [3.774, -5.09, 4.366], [3.774, -0.732, 4.366], [5.023, -2.918, 5.898], [3.765, -5.09, 5.907], [2.516, -2.906, 5.911], [1.25, -5.09, 5.908], [6.292, -5.091, 5.907], [3.773, -0.732, 5.91], [-0.009, -2.911, 5.91], [1.252, -0.735, 5.913], [6.289, -0.736, 5.908], [5.028, -4.369, 6.405], [2.507, -4.36, 6.428], [3.774, -6.543, 6.418], [-0.004, -4.364, 6.424], [3.776, -2.179, 6.416], [6.284, -2.193, 6.419], [1.256, -6.545, 6.421], [1.253, -2.19, 6.422], [-0.005, -0.002, 6.423], [5.025, -4.364, 7.928], [2.508, -4.359, 7.962], [3.784, -2.191, 7.946], [3.76, -6.543, 7.958], [-0.002, -4.354, 7.966], [1.271, -6.537, 7.962], [6.284, -2.178, 7.96], [1.244, -2.187, 7.958], [7.548, -0.014, 7.965], [3.771, -3.639, 8.448], [2.512, -5.803, 8.464], [5.027, -1.456, 8.467], [1.25, -3.631, 8.478], [5.033, -5.814, 8.467], [6.276, -3.638, 8.471], [-0.012, -1.462, 8.478], [2.521, -1.463, 8.478], [-0.0, -5.825, 8.495], [5.199, -4.665, 10.633], [2.682, -1.762, 10.784], [0.222, -5.824, 10.855], [0.043, -3.126, 11.328], [6.297, -0.7, 11.457], [2.579, -4.291, 11.744], [4.35, -5.48, 12.318], [4.861, -2.811, 12.513], [0.904, -5.439, 12.732], [3.829, -0.222, 12.774], [2.765, -2.352, 12.751], [1.113, -1.066, 12.941], [6.87, -2.288, 13.046], [6.336, -5.04, 13.174], [0.993, -3.549, 13.926], [6.196, -0.681, 14.241], [3.687, -4.696, 14.283], [3.363, -2.033, 14.835], [0.875, -6.029, 14.919], [6.018, -3.159, 15.224], [0.222, -4.316, 15.913], [0.714, -1.667, 15.992], [5.967, -5.616, 16.274], [4.315, -4.318, 16.293], [6.156, -1.242, 16.345], [3.247, -6.482, 16.374], [2.203, -3.89, 16.646], [2.692, -1.247, 16.723], [4.454, -2.402, 17.415], [0.795, -6.071, 17.725], [-0.442, -3.524, 17.803], [6.78, -0.866, 18.352], [4.264, -4.876, 18.406], [1.926, -2.017, 18.717]]}, "structure_relaxed_in_r2scan": {"lattice_angstrom": [[-1.259, -6.541, 0.0], [7.553, 0.0, 0.0], [1.593, -0.52, 33.514]], "species": ["Pd", "B", "Pd", "B", "Pd", "B", "Pd", "B", "Pd", "Pd", "Pd", "Pd", "Pd", "Pd", "N", "N", "N", "N", "N", "N", "N", "N", "N", "C", "C", "C", "C", "C", "C", "C", "C", "C", "C", "C", "C", "C", "C", "C", "C", "C", "C", "C", "C", "C", "C", "C", "C", "C", "C", "C", "C", "C", "C", "C", "C", "C", "C", "C", "C", "C", "C", "C", "C", "C", "C", "C", "C", "C", "C", "C", "C", "C", "C", "C", "C", "C", "C", "C", "C", "C", "C", "C", "C", "C", "C", "C", "C", "C", "C", "C", "C", "C", "C", "C", "C", "C", "C", "C", "C", "C", "C", "C", "C", "C", "C", "C", "C", "C", "C", "C", "C", "C", "C", "C", "C", "C", "C", "C", "C", "C", "C", "C", "C", "C", "C", "C", "C", "C", "C", "C", "C", "C", "C", "C", "C", "C", "C", "C", "C", "C", "C", "C", "C", "C", "C", "C", "C", "C", "C", "C", "C", "C", "C", "C", "C", "C", "C", "C", "C", "C", "C", "C", "C", "C", "C", "C", "C", "N", "N", "N", "N", "N", "N", "N", "N", "N", "Pd", "Pd", "Pd", "Pd", "Pd", "Pd", "B", "Pd", "B", "Pd", "B", "Pd", "B", "Pd", "Pd", "Pd", "Pd", "Pd", "Pd", "Pd", "B", "Pd", "Pd", "B", "B", "Pd", "Pd", "B", "Pd", "Pd", "Pd", "Pd", "Pd", "Pd"], "cartesian_positions_angstrom": [[2.594, 0.057, -13.697], [2.038, -2.641, -13.688], [0.247, -3.884, -13.44], [6.104, -2.717, -13.167], [5.095, -4.795, -13.188], [-0.78, -6.104, -13.29], [4.054, -2.201, -12.979], [3.315, -6.121, -12.787], [6.35, -0.749, -12.243], [2.557, -4.341, -12.009], [1.401, -1.849, -11.881], [-0.148, -5.715, -11.41], [6.231, -3.215, -11.19], [3.685, -0.344, -11.092], [-0.0, -5.816, -8.48], [6.293, -3.627, -8.488], [1.266, -3.631, -8.464], [3.777, -3.634, -8.463], [2.516, -5.82, -8.469], [2.519, -1.451, -8.467], [-0.002, -1.456, -8.466], [5.037, -5.814, -8.467], [5.031, -1.455, -8.459], [1.258, -5.081, -7.968], [3.78, -5.088, -7.968], [6.293, -5.089, -7.975], [2.522, -2.906, -7.968], [1.256, -0.732, -7.972], [5.031, -2.906, -7.965], [0.008, -2.906, -7.969], [6.292, -0.726, -7.969], [3.776, -0.73, -7.956], [3.777, -5.087, -6.423], [1.259, -5.088, -6.425], [6.297, -5.085, -6.429], [2.518, -2.906, -6.423], [1.259, -0.725, -6.427], [5.038, -2.909, -6.421], [-0.001, -2.907, -6.425], [6.294, -0.726, -6.426], [3.775, -0.726, -6.418], [2.518, -4.36, -5.911], [5.038, -4.362, -5.912], [0.0, -4.36, -5.912], [1.259, -2.179, -5.912], [-0.0, 0.001, -5.916], [6.295, -2.179, -5.912], [1.257, -6.54, -5.91], [3.777, -6.541, -5.911], [3.778, -2.182, -5.909], [2.518, -4.36, -4.368], [-0.001, -4.362, -4.369], [6.295, -6.54, -4.373], [1.258, -2.18, -4.369], [3.777, -6.538, -4.369], [1.258, -6.541, -4.368], [5.036, -4.361, -4.369], [3.778, -2.18, -4.366], [6.295, -2.178, -4.369], [2.517, -1.453, -3.854], [5.037, -1.451, -3.854], [2.516, -5.814, -3.854], [1.257, -3.635, -3.855], [0.0, -1.452, -3.854], [5.037, -5.815, -3.854], [3.777, -3.635, -3.854], [-0.001, -5.815, -3.854], [6.294, -3.632, -3.855], [2.518, -1.454, -2.313], [5.036, -1.454, -2.313], [2.518, -5.814, -2.313], [1.259, -3.634, -2.313], [0.0, -1.454, -2.313], [5.036, -5.814, -2.313], [3.777, -3.634, -2.313], [0.0, -5.814, -2.313], [6.294, -3.634, -2.313], [3.777, -0.727, -1.799], [6.294, -0.727, -1.799], [3.777, -5.088, -1.799], [2.518, -2.907, -1.799], [1.259, -0.727, -1.799], [6.294, -5.088, -1.799], [5.036, -2.907, -1.799], [1.259, -5.088, -1.799], [0.0, -2.907, -1.799], [3.777, -0.727, -0.257], [6.294, -0.727, -0.257], [3.777, -5.088, -0.257], [2.518, -2.907, -0.257], [1.259, -0.727, -0.257], [6.294, -5.088, -0.257], [5.036, -2.907, -0.257], [1.259, -5.088, -0.257], [0.0, -2.907, -0.257], [5.036, 0.0, 0.257], [0.0, 0.0, 0.257], [5.036, -4.361, 0.257], [3.777, -2.18, 0.257], [2.518, 0.0, 0.257], [0.0, -4.361, 0.257], [6.294, -2.18, 0.257], [2.518, -4.361, 0.257], [1.259, -2.18, 0.257], [5.036, 0.0, 1.799], [0.0, 0.0, 1.799], [5.036, -4.361, 1.799], [3.777, -2.18, 1.799], [2.518, 0.0, 1.799], [0.0, -4.361, 1.799], [6.294, -2.18, 1.799], [2.518, -4.361, 1.799], [1.259, -2.18, 1.799], [5.036, -5.814, 2.313], [0.0, -5.814, 2.313], [6.294, -3.634, 2.313], [5.036, -1.454, 2.313], [2.518, -5.814, 2.313], [1.259, -3.634, 2.313], [0.0, -1.454, 2.313], [3.777, -3.634, 2.313], [2.518, -1.454, 2.313], [5.039, -5.812, 3.853], [0.001, -5.812, 3.853], [6.296, -3.631, 3.853], [5.035, -1.449, 3.854], [2.517, -5.812, 3.854], [1.259, -3.634, 3.853], [0.001, -1.452, 3.854], [3.777, -3.634, 3.854], [2.519, -1.453, 3.855], [5.036, -2.904, 4.365], [0.002, -2.905, 4.37], [2.517, -2.908, 4.368], [1.259, -5.087, 4.372], [6.297, -5.084, 4.368], [1.26, -0.725, 4.367], [6.295, -0.725, 4.37], [3.777, -5.089, 4.367], [3.776, -0.724, 4.369], [5.031, -2.903, 5.906], [3.772, -5.09, 5.908], [2.515, -2.905, 5.911], [1.256, -5.088, 5.915], [6.294, -5.087, 5.91], [3.772, -0.725, 5.912], [-0.002, -2.907, 5.913], [1.257, -0.727, 5.911], [6.295, -0.727, 5.912], [5.032, -4.359, 6.413], [2.516, -4.359, 6.422], [3.775, -6.543, 6.421], [-0.003, -4.361, 6.426], [3.772, -2.177, 6.424], [6.292, -2.18, 6.422], [1.254, -6.543, 6.428], [1.258, -2.178, 6.426], [0.001, 0.002, 6.426], [5.033, -4.361, 7.95], [2.517, -4.36, 7.964], [3.782, -2.182, 7.966], [3.776, -6.546, 7.966], [-0.004, -4.358, 7.969], [1.266, -6.541, 7.974], [6.293, -2.178, 7.966], [1.252, -2.186, 7.97], [7.556, -0.005, 7.969], [3.78, -3.634, 8.454], [2.519, -5.814, 8.46], [5.037, -1.457, 8.465], [1.252, -3.636, 8.463], [5.036, -5.812, 8.463], [6.288, -3.636, 8.463], [-0.004, -1.455, 8.46], [2.52, -1.461, 8.495], [0.008, -5.813, 8.486], [5.216, -4.625, 11.012], [2.631, -1.763, 11.098], [0.237, -5.788, 11.273], [-0.038, -3.117, 11.767], [6.339, -0.645, 11.889], [2.553, -4.235, 12.129], [4.324, -5.422, 12.697], [4.838, -2.76, 12.881], [0.858, -5.416, 13.168], [3.802, -0.18, 13.08], [2.77, -2.276, 13.082], [1.092, -1.067, 13.333], [6.858, -2.323, 13.569], [6.312, -5.015, 13.586], [0.97, -3.534, 14.354], [6.14, -0.648, 14.632], [3.65, -4.664, 14.652], [3.364, -2.008, 15.196], [0.917, -6.006, 15.303], [6.034, -3.114, 15.617], [0.228, -4.309, 16.339], [0.73, -1.618, 16.349], [5.972, -5.575, 16.628], [4.313, -4.278, 16.656], [6.189, -1.196, 16.744], [3.265, -6.447, 16.766], [2.214, -3.862, 17.049], [2.716, -1.168, 17.068], [4.472, -2.364, 17.786], [0.768, -6.009, 18.1], [-0.42, -3.474, 18.214], [6.844, -0.814, 18.748], [4.354, -4.832, 18.763], [1.979, -1.945, 19.034]]}}, {"contact_face": "(100)", "contact_strains_percent": [6.3, -5.3], "area_angstrom2": 54.9, "formula": "C160B16N20Pd44", "electron_barrier_eV": 0.49, "hole_barrier_eV": 4.81, "interface_energy_J_per_m2": 4.28, "k_mesh": [6, 4, 1], "largest_force_eV_per_angstrom": 0.187, "relaxation_settled": true, "thickest_mixed_layer_angstrom": 0.0, "contact_atoms": 60, "contact_atoms_over_3.6_angstrom_from_the_semiconductors": 52, "structure_from_the_learned_potential": {"lattice_angstrom": [[-5.035, 0.0, 0.0], [-1.259, -10.902, 0.0], [1.893, 1.45, 34.358]], "species": ["Pd", "Pd", "Pd", "Pd", "B", "B", "B", "B", "Pd", "Pd", "Pd", "Pd", "Pd", "Pd", "Pd", "Pd", "N", "N", "N", "N", "N", "N", "N", "N", "N", "N", "C", "C", "C", "C", "C", "C", "C", "C", "C", "C", "C", "C", "C", "C", "C", "C", "C", "C", "C", "C", "C", "C", "C", "C", "C", "C", "C", "C", "C", "C", "C", "C", "C", "C", "C", "C", "C", "C", "C", "C", "C", "C", "C", "C", "C", "C", "C", "C", "C", "C", "C", "C", "C", "C", "C", "C", "C", "C", "C", "C", "C", "C", "C", "C", "C", "C", "C", "C", "C", "C", "C", "C", "C", "C", "C", "C", "C", "C", "C", "C", "C", "C", "C", "C", "C", "C", "C", "C", "C", "C", "C", "C", "C", "C", "C", "C", "C", "C", "C", "C", "C", "C", "C", "C", "C", "C", "C", "C", "C", "C", "C", "C", "C", "C", "C", "C", "C", "C", "C", "C", "C", "C", "C", "C", "C", "C", "C", "C", "C", "C", "C", "C", "C", "C", "C", "C", "C", "C", "C", "C", "C", "C", "C", "C", "C", "C", "C", "C", "C", "C", "C", "C", "C", "C", "C", "C", "C", "C", "C", "C", "N", "N", "N", "N", "N", "N", "N", "N", "N", "N", "Pd", "Pd", "Pd", "Pd", "Pd", "Pd", "Pd", "Pd", "B", "B", "B", "B", "Pd", "Pd", "Pd", "Pd", "Pd", "Pd", "Pd", "Pd", "B", "B", "B", "B", "Pd", "Pd", "Pd", "Pd", "Pd", "Pd", "Pd", "Pd", "Pd", "Pd", "Pd", "Pd", "B", "B", "B", "B", "Pd", "Pd", "Pd", "Pd"], "cartesian_positions_angstrom": [[-1.714, -3.785, -13.503], [-2.473, -6.489, -13.475], [-2.565, -9.263, -13.472], [-2.167, -1.053, -13.465], [-1.107, -5.339, -12.174], [-2.914, -2.607, -12.144], [-3.233, -7.825, -12.094], [-2.104, -10.845, -12.103], [-4.117, -4.492, -12.054], [-5.2, -10.026, -12.021], [-5.196, -7.257, -11.964], [-4.885, -1.827, -12.029], [-1.549, -3.746, -10.842], [-2.338, -1.095, -10.811], [-2.539, -6.349, -10.78], [-2.679, -9.297, -10.767], [-1.269, -3.639, -8.494], [-2.521, -5.831, -8.487], [-2.518, -1.433, -8.49], [-5.033, -5.822, -8.472], [-2.516, -10.154, -8.463], [-3.784, -3.631, -8.463], [-3.77, -7.998, -8.456], [-5.03, -1.445, -8.452], [-5.039, -10.166, -8.442], [-1.26, -7.991, -8.46], [-1.25, -5.103, -7.967], [-2.53, -2.907, -7.97], [-5.033, -2.9, -7.967], [-3.789, -5.087, -7.961], [-3.784, -0.71, -7.946], [-1.249, -0.72, -7.954], [-5.036, -7.267, -7.952], [-1.25, -9.43, -7.94], [-3.786, -9.438, -7.934], [-2.516, -7.276, -7.939], [-1.266, -5.085, -6.426], [-2.52, -2.901, -6.43], [-5.039, -2.909, -6.432], [-3.776, -5.084, -6.426], [-3.777, -0.723, -6.415], [-1.258, -0.719, -6.417], [-5.034, -7.27, -6.417], [-3.779, -9.448, -6.407], [-2.513, -7.266, -6.415], [-1.263, -9.449, -6.412], [-2.521, -4.355, -5.909], [-3.774, -6.538, -5.909], [-5.04, -4.359, -5.913], [-3.781, -2.177, -5.914], [-1.257, -6.539, -5.902], [-1.259, -2.179, -5.919], [-3.777, -10.904, -5.903], [-1.258, -10.9, -5.904], [-2.519, -8.719, -5.897], [-5.041, -8.721, -5.9], [-3.778, -6.542, -4.367], [-2.52, -4.362, -4.364], [-1.263, -6.538, -4.362], [-5.035, -4.361, -4.368], [-3.777, -2.182, -4.369], [-1.262, -2.181, -4.373], [-2.513, -8.716, -4.36], [-3.779, -10.902, -4.362], [-5.037, 0.0, -4.365], [-5.036, -8.717, -4.364], [-5.037, -1.456, -3.858], [-2.519, -1.455, -3.856], [-5.037, -10.171, -3.851], [-1.257, -7.99, -3.85], [-2.519, -10.171, -3.853], [-3.775, -7.995, -3.851], [-5.038, -5.814, -3.857], [-2.521, -5.816, -3.853], [-3.778, -3.633, -3.857], [-1.259, -3.635, -3.858], [-5.036, -1.454, -2.313], [-2.518, -1.454, -2.313], [-5.036, -10.175, -2.313], [-1.259, -7.995, -2.313], [-2.518, -10.175, -2.313], [-3.777, -7.995, -2.313], [-5.036, -5.814, -2.313], [-2.518, -5.814, -2.313], [-3.777, -3.634, -2.313], [-1.259, -3.634, -2.313], [-3.777, -0.727, -1.799], [-1.259, -0.727, -1.799], [-3.777, -9.448, -1.799], [-5.036, -7.268, -1.799], [-1.259, -9.448, -1.799], [-2.518, -7.268, -1.799], [-3.777, -5.088, -1.799], [-1.259, -5.088, -1.799], [-2.518, -2.907, -1.799], [-5.036, -2.907, -1.799], [-3.777, -0.727, -0.257], [-1.259, -0.727, -0.257], [-3.777, -9.448, -0.257], [-5.036, -7.268, -0.257], [-1.259, -9.448, -0.257], [-2.518, -7.268, -0.257], [-3.777, -5.088, -0.257], [-1.259, -5.088, -0.257], [-2.518, -2.907, -0.257], [-5.036, -2.907, -0.257], [-3.777, -10.902, 0.257], [-1.259, -10.902, 0.257], [-2.518, -8.722, 0.257], [-3.777, -6.541, 0.257], [-5.036, -8.722, 0.257], [-1.259, -6.541, 0.257], [-2.518, -4.361, 0.257], [-5.036, -4.361, 0.257], [-1.259, -2.18, 0.257], [-3.777, -2.18, 0.257], [-3.777, -10.902, 1.799], [-1.259, -10.902, 1.799], [-2.518, -8.722, 1.799], [-3.777, -6.541, 1.799], [-5.036, -8.722, 1.799], [-1.259, -6.541, 1.799], [-2.518, -4.361, 1.799], [-5.036, -4.361, 1.799], [-1.259, -2.18, 1.799], [-3.777, -2.18, 1.799], [-2.518, -10.175, 2.313], [-5.036, -10.175, 2.313], [-1.259, -7.995, 2.313], [-2.518, -5.814, 2.313], [-3.777, -7.995, 2.313], [-5.036, -5.814, 2.313], [-1.259, -3.634, 2.313], [-3.777, -3.634, 2.313], [-5.036, -1.454, 2.313], [-2.518, -1.454, 2.313], [-2.515, -10.171, 3.847], [-5.037, -10.179, 3.849], [-1.259, -7.993, 3.848], [-2.515, -5.82, 3.86], [-3.777, -7.994, 3.857], [-5.038, -5.81, 3.854], [-1.261, -3.636, 3.86], [-3.774, -3.634, 3.852], [-5.036, -1.453, 3.858], [-2.52, -1.449, 3.857], [-1.256, -9.446, 4.361], [-1.26, -0.72, 4.361], [-3.778, -9.452, 4.354], [-5.038, -7.265, 4.358], [-3.779, -0.725, 4.364], [-2.518, -2.904, 4.366], [-3.775, -5.086, 4.368], [-5.034, -2.911, 4.368], [-2.516, -7.273, 4.362], [-1.26, -5.088, 4.366], [-3.774, -9.456, 5.894], [-2.52, -7.274, 5.902], [-1.262, -9.448, 5.897], [-3.776, -0.728, 5.904], [-1.259, -0.725, 5.901], [-5.036, -7.267, 5.897], [-1.261, -5.087, 5.91], [-5.038, -2.91, 5.916], [-3.772, -5.093, 5.916], [-2.517, -2.903, 5.913], [-5.035, -8.723, 6.404], [-2.519, -8.724, 6.404], [-5.036, 0.001, 6.405], [-3.777, -10.906, 6.414], [-3.777, -6.546, 6.412], [-1.256, -2.175, 6.422], [-1.261, -6.547, 6.414], [-3.782, -2.177, 6.425], [-5.034, -4.369, 6.426], [-2.516, -4.356, 6.425], [-5.029, -8.727, 7.932], [-1.258, -10.884, 7.93], [-2.527, -8.728, 7.933], [-2.517, -0.001, 7.948], [-1.272, -6.546, 7.953], [-3.768, -6.552, 7.945], [-3.77, -2.177, 7.959], [-5.024, -4.358, 7.968], [-2.529, -4.368, 7.962], [-1.267, -2.168, 7.96], [-3.778, -8.002, 8.437], [-2.522, -5.82, 8.465], [-2.519, -10.172, 8.443], [-5.038, -10.167, 8.446], [-1.26, -8.013, 8.46], [-2.521, -1.449, 8.453], [-3.777, -3.631, 8.459], [-5.038, -1.431, 8.472], [-5.038, -5.83, 8.484], [-1.254, -3.633, 8.491], [-1.105, -8.885, 10.764], [-5.028, -0.924, 10.78], [-5.234, -6.188, 10.815], [-0.977, -3.531, 10.842], [-3.624, -10.912, 11.963], [-2.682, -5.442, 12.03], [-3.614, -8.145, 12.02], [-3.441, -2.774, 12.051], [-1.674, -7.328, 12.099], [-5.59, -10.351, 12.093], [-4.652, -4.666, 12.141], [-1.418, -1.931, 12.168], [-5.394, -6.208, 13.473], [-1.206, -8.9, 13.473], [-5.088, -0.775, 13.479], [-0.802, -3.476, 13.504], [-2.949, -6.992, 14.435], [-2.575, -1.573, 14.392], [-3.36, -4.277, 14.52], [-3.829, -9.715, 14.491], [-1.826, -3.125, 15.619], [-2.378, -8.587, 15.631], [-4.16, -5.83, 15.729], [-3.443, -0.286, 15.774], [-5.461, -7.759, 15.918], [-4.919, -2.309, 15.92], [-1.018, -5.03, 15.968], [-1.573, -10.477, 15.991], [-2.998, -7.025, 17.128], [-2.346, -1.576, 17.107], [-3.323, -4.25, 17.25], [-3.93, -9.703, 17.23], [-5.348, -6.243, 18.372], [-4.643, -0.787, 18.397], [-0.746, -3.509, 18.439], [-1.463, -8.962, 18.441], [-2.222, -5.534, 18.581], [-2.764, -10.891, 18.628], [-4.544, -8.136, 18.727], [-3.838, -2.693, 18.737], [-3.086, -7.009, 19.867], [-2.296, -1.543, 19.838], [-3.095, -4.247, 19.962], [-3.979, -9.731, 19.922]]}, "structure_relaxed_in_r2scan": {"lattice_angstrom": [[-5.035, 0.0, 0.0], [-1.259, -10.902, 0.0], [1.761, 1.452, 34.829]], "species": ["Pd", "Pd", "Pd", "Pd", "B", "B", "B", "B", "Pd", "Pd", "Pd", "Pd", "Pd", "Pd", "Pd", "Pd", "N", "N", "N", "N", "N", "N", "N", "N", "N", "N", "C", "C", "C", "C", "C", "C", "C", "C", "C", "C", "C", "C", "C", "C", "C", "C", "C", "C", "C", "C", "C", "C", "C", "C", "C", "C", "C", "C", "C", "C", "C", "C", "C", "C", "C", "C", "C", "C", "C", "C", "C", "C", "C", "C", "C", "C", "C", "C", "C", "C", "C", "C", "C", "C", "C", "C", "C", "C", "C", "C", "C", "C", "C", "C", "C", "C", "C", "C", "C", "C", "C", "C", "C", "C", "C", "C", "C", "C", "C", "C", "C", "C", "C", "C", "C", "C", "C", "C", "C", "C", "C", "C", "C", "C", "C", "C", "C", "C", "C", "C", "C", "C", "C", "C", "C", "C", "C", "C", "C", "C", "C", "C", "C", "C", "C", "C", "C", "C", "C", "C", "C", "C", "C", "C", "C", "C", "C", "C", "C", "C", "C", "C", "C", "C", "C", "C", "C", "C", "C", "C", "C", "C", "C", "C", "C", "C", "C", "C", "C", "C", "C", "C", "C", "C", "C", "C", "C", "C", "C", "C", "N", "N", "N", "N", "N", "N", "N", "N", "N", "N", "Pd", "Pd", "Pd", "Pd", "Pd", "Pd", "Pd", "Pd", "B", "B", "B", "B", "Pd", "Pd", "Pd", "Pd", "Pd", "Pd", "Pd", "Pd", "B", "B", "B", "B", "Pd", "Pd", "Pd", "Pd", "Pd", "Pd", "Pd", "Pd", "Pd", "Pd", "Pd", "Pd", "B", "B", "B", "B", "Pd", "Pd", "Pd", "Pd"], "cartesian_positions_angstrom": [[-1.624, -3.778, -13.78], [-2.456, -6.461, -13.746], [-2.496, -9.237, -13.744], [-2.175, -1.052, -13.769], [-1.061, -5.344, -12.42], [-2.909, -2.618, -12.455], [-3.253, -7.81, -12.396], [-2.047, -10.857, -12.394], [-4.113, -4.546, -12.322], [-5.172, -10.043, -12.298], [-5.213, -7.303, -12.234], [-4.85, -1.865, -12.301], [-1.62, -3.728, -11.134], [-2.226, -1.027, -11.126], [-2.509, -6.385, -11.062], [-2.649, -9.255, -11.074], [-1.262, -3.639, -8.487], [-2.518, -5.83, -8.48], [-2.52, -1.449, -8.485], [-5.041, -5.818, -8.466], [-2.517, -10.17, -8.475], [-3.779, -3.636, -8.462], [-3.776, -8.003, -8.458], [-5.038, -1.449, -8.463], [-5.04, -10.173, -8.454], [-1.26, -7.999, -8.459], [-1.255, -5.097, -7.969], [-2.524, -2.912, -7.974], [-5.03, -2.903, -7.969], [-3.787, -5.091, -7.967], [-3.784, -0.721, -7.964], [-1.256, -0.726, -7.969], [-5.037, -7.27, -7.963], [-1.255, -9.444, -7.958], [-3.782, -9.448, -7.956], [-2.517, -7.281, -7.954], [-1.261, -5.086, -6.423], [-2.518, -2.907, -6.428], [-5.039, -2.909, -6.425], [-3.776, -5.089, -6.424], [-3.776, -0.728, -6.421], [-1.262, -0.724, -6.423], [-5.037, -7.272, -6.421], [-3.776, -9.451, -6.416], [-2.518, -7.271, -6.417], [-1.26, -9.45, -6.417], [-2.519, -4.361, -5.915], [-3.778, -6.543, -5.911], [-5.036, -4.361, -5.913], [-3.778, -2.182, -5.914], [-1.26, -6.542, -5.914], [-1.261, -2.181, -5.916], [-3.779, -10.904, -5.907], [-1.259, -10.903, -5.91], [-2.518, -8.724, -5.906], [-5.035, -8.724, -5.906], [-3.776, -6.538, -4.367], [-2.519, -4.359, -4.368], [-1.259, -6.541, -4.37], [-5.036, -4.36, -4.367], [-3.777, -2.183, -4.368], [-1.261, -2.182, -4.37], [-2.518, -8.722, -4.365], [-3.776, -10.904, -4.363], [-5.036, -0.002, -4.366], [-5.036, -8.721, -4.364], [-5.036, -1.457, -3.857], [-2.519, -1.456, -3.856], [-5.036, -10.176, -3.855], [-1.261, -7.995, -3.854], [-2.518, -10.176, -3.855], [-3.776, -7.993, -3.854], [-5.037, -5.813, -3.856], [-2.516, -5.813, -3.856], [-3.777, -3.634, -3.856], [-1.26, -3.635, -3.857], [-5.036, -1.454, -2.313], [-2.518, -1.454, -2.313], [-5.036, -10.175, -2.313], [-1.259, -7.995, -2.313], [-2.518, -10.175, -2.313], [-3.777, -7.995, -2.313], [-5.036, -5.814, -2.313], [-2.518, -5.814, -2.313], [-3.777, -3.634, -2.313], [-1.259, -3.634, -2.313], [-3.777, -0.727, -1.799], [-1.259, -0.727, -1.799], [-3.777, -9.448, -1.799], [-5.036, -7.268, -1.799], [-1.259, -9.448, -1.799], [-2.518, -7.268, -1.799], [-3.777, -5.088, -1.799], [-1.259, -5.088, -1.799], [-2.518, -2.907, -1.799], [-5.036, -2.907, -1.799], [-3.777, -0.727, -0.257], [-1.259, -0.727, -0.257], [-3.777, -9.448, -0.257], [-5.036, -7.268, -0.257], [-1.259, -9.448, -0.257], [-2.518, -7.268, -0.257], [-3.777, -5.088, -0.257], [-1.259, -5.088, -0.257], [-2.518, -2.907, -0.257], [-5.036, -2.907, -0.257], [-3.777, -10.902, 0.257], [-1.259, -10.902, 0.257], [-2.518, -8.722, 0.257], [-3.777, -6.541, 0.257], [-5.036, -8.722, 0.257], [-1.259, -6.541, 0.257], [-2.518, -4.361, 0.257], [-5.036, -4.361, 0.257], [-1.259, -2.18, 0.257], [-3.777, -2.18, 0.257], [-3.777, -10.902, 1.799], [-1.259, -10.902, 1.799], [-2.518, -8.722, 1.799], [-3.777, -6.541, 1.799], [-5.036, -8.722, 1.799], [-1.259, -6.541, 1.799], [-2.518, -4.361, 1.799], [-5.036, -4.361, 1.799], [-1.259, -2.18, 1.799], [-3.777, -2.18, 1.799], [-2.518, -10.175, 2.313], [-5.036, -10.175, 2.313], [-1.259, -7.995, 2.313], [-2.518, -5.814, 2.313], [-3.777, -7.995, 2.313], [-5.036, -5.814, 2.313], [-1.259, -3.634, 2.313], [-3.777, -3.634, 2.313], [-5.036, -1.454, 2.313], [-2.518, -1.454, 2.313], [-2.518, -10.176, 3.851], [-5.036, -10.176, 3.853], [-1.259, -7.994, 3.853], [-2.517, -5.813, 3.856], [-3.776, -7.993, 3.854], [-5.036, -5.813, 3.854], [-1.26, -3.631, 3.857], [-3.776, -3.634, 3.854], [-5.034, -1.454, 3.855], [-2.519, -1.454, 3.854], [-1.26, -9.448, 4.365], [-1.259, -0.728, 4.363], [-3.776, -9.447, 4.361], [-5.036, -7.266, 4.363], [-3.776, -0.728, 4.366], [-2.519, -2.906, 4.369], [-3.777, -5.087, 4.368], [-5.034, -2.908, 4.369], [-2.517, -7.267, 4.366], [-1.258, -5.085, 4.367], [-3.776, -9.448, 5.901], [-2.516, -7.265, 5.91], [-1.259, -9.446, 5.905], [-3.775, -0.724, 5.909], [-1.26, -0.726, 5.905], [-5.036, -7.265, 5.905], [-1.26, -5.085, 5.914], [-5.035, -2.908, 5.916], [-3.774, -5.088, 5.914], [-2.516, -2.904, 5.915], [-5.035, -8.72, 6.415], [-2.517, -8.72, 6.413], [-5.037, 0.002, 6.415], [-3.774, -10.899, 6.419], [-3.778, -6.541, 6.42], [-1.254, -2.177, 6.426], [-1.256, -6.54, 6.424], [-3.779, -2.176, 6.425], [-5.035, -4.362, 6.429], [-2.516, -4.357, 6.426], [-5.03, -8.724, 7.954], [-1.259, -10.889, 7.951], [-2.522, -8.722, 7.954], [-2.518, 0.002, 7.96], [-1.265, -6.541, 7.969], [-3.768, -6.545, 7.963], [-3.767, -2.18, 7.966], [-5.027, -4.354, 7.974], [-2.523, -4.362, 7.969], [-1.264, -2.172, 7.971], [-3.774, -7.996, 8.448], [-2.516, -5.817, 8.465], [-2.517, -10.17, 8.448], [-5.037, -10.167, 8.456], [-1.258, -8.001, 8.476], [-2.516, -1.453, 8.463], [-3.774, -3.633, 8.464], [-5.036, -1.436, 8.481], [-5.035, -5.818, 8.489], [-1.252, -3.628, 8.492], [-1.108, -8.905, 11.018], [-5.008, -0.878, 11.003], [-5.294, -6.23, 11.061], [-0.882, -3.532, 11.074], [-3.568, -10.862, 12.156], [-2.675, -5.399, 12.225], [-3.618, -8.125, 12.227], [-3.415, -2.721, 12.252], [-1.706, -7.305, 12.338], [-5.524, -10.35, 12.336], [-4.613, -4.642, 12.387], [-1.43, -1.916, 12.363], [-5.351, -6.205, 13.704], [-1.246, -8.923, 13.686], [-5.068, -0.795, 13.685], [-0.854, -3.48, 13.718], [-2.898, -6.975, 14.636], [-2.576, -1.552, 14.603], [-3.417, -4.263, 14.702], [-3.876, -9.69, 14.687], [-1.893, -3.132, 15.836], [-2.446, -8.594, 15.874], [-4.24, -5.868, 15.837], [-3.456, -0.284, 15.983], [-5.516, -7.776, 16.128], [-4.971, -2.325, 16.117], [-1.074, -5.035, 16.177], [-1.596, -10.485, 16.17], [-3.084, -7.009, 17.322], [-2.381, -1.577, 17.317], [-3.378, -4.234, 17.433], [-3.935, -9.705, 17.426], [-5.42, -6.225, 18.602], [-4.681, -0.772, 18.595], [-0.782, -3.481, 18.647], [-1.503, -8.932, 18.638], [-2.308, -5.532, 18.761], [-2.783, -10.849, 18.907], [-4.566, -8.122, 18.86], [-3.86, -2.679, 18.912], [-3.141, -7.03, 20.063], [-2.336, -1.553, 20.051], [-3.189, -4.266, 20.145], [-4.125, -9.739, 20.11]]}}, {"contact_face": "(201)", "contact_strains_percent": [1.4, -2.6], "area_angstrom2": 43.9, "formula": "C160B14N16Pd35", "electron_barrier_eV": 0.99, "hole_barrier_eV": 4.3, "interface_energy_J_per_m2": 4.52, "k_mesh": [6, 4, 1], "largest_force_eV_per_angstrom": 0.366, "relaxation_settled": false, "thickest_mixed_layer_angstrom": 0.0, "contact_atoms": 49, "contact_atoms_over_3.6_angstrom_from_the_semiconductors": 47, "structure_from_the_learned_potential": {"lattice_angstrom": [[-5.035, 0.0, 0.0], [2.518, -8.722, 0.0], [1.29, 1.656, 38.308]], "species": ["Pd", "B", "Pd", "Pd", "Pd", "B", "Pd", "B", "B", "Pd", "Pd", "Pd", "Pd", "Pd", "N", "N", "N", "N", "N", "N", "N", "N", "C", "C", "C", "C", "C", "C", "C", "C", "C", "C", "C", "C", "C", "C", "C", "C", "C", "C", "C", "C", "C", "C", "C", "C", "C", "C", "C", "C", "C", "C", "C", "C", "C", "C", "C", "C", "C", "C", "C", "C", "C", "C", "C", "C", "C", "C", "C", "C", "C", "C", "C", "C", "C", "C", "C", "C", "C", "C", "C", "C", "C", "C", "C", "C", "C", "C", "C", "C", "C", "C", "C", "C", "C", "C", "C", "C", "C", "C", "C", "C", "C", "C", "C", "C", "C", "C", "C", "C", "C", "C", "C", "C", "C", "C", "C", "C", "C", "C", "C", "C", "C", "C", "C", "C", "C", "C", "C", "C", "C", "C", "C", "C", "C", "C", "C", "C", "C", "C", "C", "C", "C", "C", "C", "C", "C", "C", "C", "C", "C", "C", "C", "C", "C", "C", "C", "C", "C", "C", "C", "C", "C", "C", "C", "C", "C", "C", "C", "C", "C", "C", "C", "C", "C", "C", "C", "C", "C", "C", "C", "C", "N", "N", "N", "N", "N", "N", "N", "N", "Pd", "Pd", "Pd", "Pd", "Pd", "B", "B", "Pd", "B", "Pd", "Pd", "Pd", "B", "Pd", "Pd", "B", "Pd", "Pd", "Pd", "B", "Pd", "Pd", "B", "Pd", "Pd", "Pd", "B", "Pd", "Pd", "B", "Pd", "Pd", "Pd", "B", "Pd"], "cartesian_positions_angstrom": [[1.288, -6.102, -15.622], [-1.936, -2.126, -15.663], [-0.75, -3.926, -15.224], [-1.124, -7.697, -15.17], [-1.135, -0.302, -15.107], [-1.913, -5.836, -14.547], [-3.671, -2.043, -14.506], [-4.63, -0.373, -13.64], [0.363, -3.687, -13.482], [-2.734, -4.345, -13.229], [-0.241, -5.693, -13.23], [-2.814, -7.213, -13.068], [-0.872, -2.091, -12.964], [-0.287, -8.684, -12.804], [-1.248, -2.182, -10.539], [-0.009, -8.722, -10.523], [-2.524, -4.364, -10.537], [1.27, -6.548, -10.522], [-3.779, -2.186, -10.501], [-2.519, -8.713, -10.484], [-1.255, -6.538, -10.508], [-0.004, -4.375, -10.505], [-2.529, -1.462, -10.009], [0.008, -1.45, -9.992], [-1.256, -3.646, -10.017], [-3.78, -3.639, -10.009], [-2.512, -5.816, -10.006], [-1.265, -7.986, -9.991], [1.263, -7.991, -9.99], [0.003, -5.818, -9.995], [-0.006, -1.456, -8.46], [-2.521, -1.455, -8.471], [-3.779, -3.64, -8.475], [-1.257, -7.994, -8.463], [-1.264, -3.634, -8.473], [-2.517, -5.817, -8.47], [1.255, -8.002, -8.459], [0.002, -5.817, -8.466], [-1.267, -0.733, -7.948], [-3.78, -0.725, -7.956], [1.26, -5.091, -7.956], [-2.519, -7.271, -7.95], [-2.523, -2.91, -7.959], [-0.001, -2.91, -7.959], [-1.259, -5.09, -7.957], [0.001, -7.269, -7.952], [-3.777, -0.731, -6.414], [0.002, -2.911, -6.416], [-1.256, -5.095, -6.414], [1.263, -5.088, -6.415], [-2.516, -7.272, -6.408], [-2.514, -2.908, -6.415], [0.002, -7.271, -6.414], [-1.26, -0.731, -6.409], [-0.0, -8.725, -5.904], [-1.256, -6.547, -5.905], [-3.775, -2.185, -5.903], [1.26, -6.542, -5.905], [0.002, -4.364, -5.905], [-2.512, -4.363, -5.908], [-5.036, -0.005, -5.902], [-1.254, -2.184, -5.905], [-2.514, 0.001, -4.363], [-2.51, -4.361, -4.365], [-1.254, -6.541, -4.367], [1.261, -6.539, -4.363], [-3.768, -2.18, -4.363], [0.003, -4.363, -4.364], [-1.252, -2.181, -4.364], [-5.031, 0.0, -4.362], [0.009, -1.453, -3.85], [1.264, -7.994, -3.851], [0.001, -5.815, -3.851], [-2.51, -1.452, -3.85], [-1.255, -7.993, -3.852], [-2.511, -5.817, -3.852], [-3.773, -3.635, -3.853], [-1.252, -3.634, -3.849], [0.0, -1.454, -2.313], [1.259, -7.995, -2.313], [0.0, -5.814, -2.313], [-2.518, -1.454, -2.313], [-1.259, -7.995, -2.313], [-2.518, -5.814, -2.313], [-3.777, -3.634, -2.313], [-1.259, -3.634, -2.313], [-3.777, -0.727, -1.799], [-2.518, -7.268, -1.799], [1.259, -5.088, -1.799], [-1.259, -0.727, -1.799], [0.0, -7.268, -1.799], [-1.259, -5.088, -1.799], [-2.518, -2.907, -1.799], [0.0, -2.907, -1.799], [-3.777, -0.727, -0.257], [-2.518, -7.268, -0.257], [1.259, -5.088, -0.257], [-1.259, -0.727, -0.257], [0.0, -7.268, -0.257], [-1.259, -5.088, -0.257], [-2.518, -2.907, -0.257], [0.0, -2.907, -0.257], [-2.518, 0.0, 0.257], [-1.259, -6.541, 0.257], [-2.518, -4.361, 0.257], [0.0, 0.0, 0.257], [1.259, -6.541, 0.257], [0.0, -4.361, 0.257], [-1.259, -2.18, 0.257], [-3.777, -2.18, 0.257], [-2.518, 0.0, 1.799], [-1.259, -6.541, 1.799], [-2.518, -4.361, 1.799], [0.0, 0.0, 1.799], [1.259, -6.541, 1.799], [0.0, -4.361, 1.799], [-1.259, -2.18, 1.799], [-3.777, -2.18, 1.799], [1.259, -7.995, 2.313], [0.0, -5.814, 2.313], [-1.259, -3.634, 2.313], [-1.259, -7.995, 2.313], [-2.518, -5.814, 2.313], [-3.777, -3.634, 2.313], [0.0, -1.454, 2.313], [-2.518, -1.454, 2.313], [1.258, -7.996, 3.851], [-0.0, -5.816, 3.851], [-1.258, -3.637, 3.851], [-1.257, -7.996, 3.85], [-2.515, -5.816, 3.85], [-3.774, -3.637, 3.852], [0.0, -1.454, 3.852], [-2.517, -1.458, 3.85], [-1.261, -0.728, 4.363], [-3.773, -0.728, 4.363], [1.26, -5.092, 4.363], [0.0, -7.269, 4.364], [0.0, -2.91, 4.361], [-2.515, -2.91, 4.362], [-2.516, -7.27, 4.362], [-1.257, -5.089, 4.363], [-1.26, -0.727, 5.904], [1.257, -5.09, 5.904], [-0.002, -7.27, 5.904], [-0.0, -2.908, 5.904], [-3.778, -0.728, 5.906], [-2.52, -7.27, 5.902], [-2.519, -2.912, 5.904], [-1.26, -5.09, 5.903], [-2.518, -0.002, 6.415], [1.258, -6.544, 6.413], [-2.519, -4.365, 6.412], [-3.776, -2.183, 6.413], [2.516, -8.723, 6.414], [-1.26, -2.18, 6.413], [-1.262, -6.544, 6.412], [-0.001, -4.362, 6.413], [-2.516, -0.001, 7.958], [1.254, -6.544, 7.952], [-1.258, -2.181, 7.956], [2.515, -8.722, 7.955], [-2.52, -4.363, 7.953], [-3.776, -2.181, 7.957], [-0.0, -4.36, 7.955], [-1.263, -6.545, 7.955], [1.26, -7.995, 8.465], [-2.525, -5.817, 8.462], [-0.003, -5.813, 8.462], [-1.262, -3.634, 8.465], [0.002, -1.453, 8.467], [-1.261, -7.999, 8.467], [-2.518, -1.457, 8.474], [-3.774, -3.635, 8.468], [1.252, -7.999, 9.994], [-2.516, -5.824, 9.992], [-0.018, -5.821, 9.992], [-0.002, -1.456, 10.002], [-1.262, -7.997, 10.002], [-1.25, -3.64, 9.998], [-2.511, -1.448, 10.016], [-3.784, -3.627, 10.007], [-1.271, -5.097, 10.491], [-1.26, -0.721, 10.507], [-2.518, -7.271, 10.519], [-0.008, -7.27, 10.503], [-0.002, -2.909, 10.503], [-3.779, -0.728, 10.528], [1.246, -5.092, 10.519], [-2.507, -2.909, 10.541], [0.982, -5.129, 12.806], [-2.131, -2.99, 12.986], [-1.542, -6.605, 13.064], [1.03, -8.115, 13.229], [-3.983, -0.749, 13.239], [-0.884, -1.401, 13.484], [-0.844, -4.724, 13.636], [0.112, -3.052, 14.515], [-0.647, -7.971, 14.539], [-2.379, -4.802, 15.109], [0.147, -6.119, 15.173], [-1.989, -1.15, 15.228], [-3.164, -2.963, 15.634], [-2.469, -7.713, 15.632], [-4.238, -1.442, 16.716], [1.48, -6.245, 16.906], [-1.748, -2.993, 17.207], [0.08, -7.926, 17.148], [0.768, -4.259, 17.156], [-1.154, -0.963, 17.34], [-1.646, -5.777, 17.707], [-2.564, -8.24, 18.555], [-0.616, -4.322, 18.964], [-2.424, -1.075, 19.096], [0.74, -6.075, 19.155], [0.09, -2.366, 19.208], [-0.616, -7.842, 19.352], [-2.564, -3.915, 19.756], [-1.638, -6.373, 20.602], [-3.669, -2.471, 20.962], [0.781, -7.896, 21.148], [0.087, -4.225, 21.173], [-4.251, -0.442, 21.093], [1.489, -5.906, 21.399], [-1.716, -1.997, 21.592]]}, "structure_relaxed_in_r2scan": {"lattice_angstrom": [[-5.035, 0.0, 0.0], [2.518, -8.722, 0.0], [1.196, 1.785, 39.314]], "species": ["Pd", "B", "Pd", "Pd", "Pd", "B", "Pd", "B", "B", "Pd", "Pd", "Pd", "Pd", "Pd", "N", "N", "N", "N", "N", "N", "N", "N", "C", "C", "C", "C", "C", "C", "C", "C", "C", "C", "C", "C", "C", "C", "C", "C", "C", "C", "C", "C", "C", "C", "C", "C", "C", "C", "C", "C", "C", "C", "C", "C", "C", "C", "C", "C", "C", "C", "C", "C", "C", "C", "C", "C", "C", "C", "C", "C", "C", "C", "C", "C", "C", "C", "C", "C", "C", "C", "C", "C", "C", "C", "C", "C", "C", "C", "C", "C", "C", "C", "C", "C", "C", "C", "C", "C", "C", "C", "C", "C", "C", "C", "C", "C", "C", "C", "C", "C", "C", "C", "C", "C", "C", "C", "C", "C", "C", "C", "C", "C", "C", "C", "C", "C", "C", "C", "C", "C", "C", "C", "C", "C", "C", "C", "C", "C", "C", "C", "C", "C", "C", "C", "C", "C", "C", "C", "C", "C", "C", "C", "C", "C", "C", "C", "C", "C", "C", "C", "C", "C", "C", "C", "C", "C", "C", "C", "C", "C", "C", "C", "C", "C", "C", "C", "C", "C", "C", "C", "C", "C", "N", "N", "N", "N", "N", "N", "N", "N", "Pd", "Pd", "Pd", "Pd", "Pd", "B", "B", "Pd", "B", "Pd", "Pd", "Pd", "B", "Pd", "Pd", "B", "Pd", "Pd", "Pd", "B", "Pd", "Pd", "B", "Pd", "Pd", "Pd", "B", "Pd", "Pd", "B", "Pd", "Pd", "Pd", "B", "Pd"], "cartesian_positions_angstrom": [[1.357, -6.219, -16.299], [-1.777, -2.231, -16.035], [-0.493, -4.068, -15.87], [-1.072, -7.809, -15.843], [-1.083, -0.294, -15.706], [-1.769, -5.916, -15.372], [-3.675, -1.972, -15.113], [-4.67, -0.376, -14.109], [0.38, -3.746, -14.021], [-2.718, -4.382, -14.191], [-0.23, -5.765, -13.837], [-2.778, -7.173, -13.745], [-0.982, -2.192, -13.799], [-0.284, -8.672, -13.384], [-1.261, -2.187, -10.535], [-0.008, -8.718, -10.539], [-2.516, -4.363, -10.519], [1.258, -6.539, -10.528], [-3.772, -2.174, -10.528], [-2.516, -8.725, -10.52], [-1.26, -6.537, -10.524], [-0.001, -4.362, -10.516], [-2.514, -1.455, -10.032], [-0.002, -1.46, -10.024], [-1.259, -3.636, -10.022], [-3.776, -3.63, -10.027], [-2.519, -5.816, -10.023], [-1.267, -7.988, -10.024], [1.262, -7.993, -10.032], [-0.002, -5.813, -10.019], [0.001, -1.452, -8.479], [-2.511, -1.457, -8.488], [-3.78, -3.639, -8.483], [-1.264, -7.994, -8.48], [-1.258, -3.629, -8.478], [-2.521, -5.809, -8.478], [1.262, -7.993, -8.488], [-0.004, -5.814, -8.474], [-1.259, -0.723, -7.971], [-3.769, -0.728, -7.973], [1.255, -5.088, -7.964], [-2.52, -7.262, -7.969], [-2.524, -2.91, -7.97], [0.003, -2.906, -7.971], [-1.263, -5.083, -7.966], [0.0, -7.273, -7.974], [-3.777, -0.725, -6.43], [0.001, -2.906, -6.431], [-1.258, -5.085, -6.425], [1.256, -5.088, -6.423], [-2.52, -7.265, -6.426], [-2.516, -2.909, -6.428], [-0.01, -7.269, -6.432], [-1.263, -0.731, -6.428], [-0.0, -8.72, -5.916], [-1.262, -6.537, -5.911], [-3.776, -2.18, -5.92], [1.251, -6.544, -5.917], [-0.0, -4.357, -5.91], [-2.519, -4.362, -5.914], [-5.039, -0.0, -5.919], [-1.257, -2.184, -5.915], [-2.519, -0.004, -4.373], [-2.517, -4.358, -4.373], [-1.262, -6.542, -4.37], [1.254, -6.538, -4.374], [-3.777, -2.179, -4.377], [0.002, -4.359, -4.369], [-1.257, -2.183, -4.375], [-5.038, -0.003, -4.376], [0.0, -1.455, -3.853], [1.258, -7.993, -3.856], [-0.005, -5.813, -3.853], [-2.516, -1.458, -3.853], [-1.262, -7.997, -3.854], [-2.521, -5.812, -3.855], [-3.775, -3.631, -3.855], [-1.258, -3.635, -3.853], [0.0, -1.454, -2.313], [1.259, -7.995, -2.313], [0.0, -5.814, -2.313], [-2.518, -1.454, -2.313], [-1.259, -7.995, -2.313], [-2.518, -5.814, -2.313], [-3.777, -3.634, -2.313], [-1.259, -3.634, -2.313], [-3.777, -0.727, -1.799], [-2.518, -7.268, -1.799], [1.259, -5.088, -1.799], [-1.259, -0.727, -1.799], [0.0, -7.268, -1.799], [-1.259, -5.088, -1.799], [-2.518, -2.907, -1.799], [0.0, -2.907, -1.799], [-3.777, -0.727, -0.257], [-2.518, -7.268, -0.257], [1.259, -5.088, -0.257], [-1.259, -0.727, -0.257], [0.0, -7.268, -0.257], [-1.259, -5.088, -0.257], [-2.518, -2.907, -0.257], [0.0, -2.907, -0.257], [-2.518, 0.0, 0.257], [-1.259, -6.541, 0.257], [-2.518, -4.361, 0.257], [0.0, 0.0, 0.257], [1.259, -6.541, 0.257], [0.0, -4.361, 0.257], [-1.259, -2.18, 0.257], [-3.777, -2.18, 0.257], [-2.518, 0.0, 1.799], [-1.259, -6.541, 1.799], [-2.518, -4.361, 1.799], [0.0, 0.0, 1.799], [1.259, -6.541, 1.799], [0.0, -4.361, 1.799], [-1.259, -2.18, 1.799], [-3.777, -2.18, 1.799], [1.259, -7.995, 2.313], [0.0, -5.814, 2.313], [-1.259, -3.634, 2.313], [-1.259, -7.995, 2.313], [-2.518, -5.814, 2.313], [-3.777, -3.634, 2.313], [0.0, -1.454, 2.313], [-2.518, -1.454, 2.313], [1.258, -7.995, 3.854], [-0.0, -5.818, 3.852], [-1.259, -3.634, 3.855], [-1.261, -7.997, 3.852], [-2.517, -5.811, 3.852], [-3.777, -3.631, 3.855], [-0.002, -1.457, 3.855], [-2.518, -1.454, 3.851], [-1.261, -0.727, 4.367], [-3.777, -0.729, 4.368], [1.257, -5.088, 4.372], [-0.002, -7.27, 4.371], [-0.002, -2.909, 4.375], [-2.517, -2.906, 4.37], [-2.518, -7.265, 4.369], [-1.256, -5.088, 4.369], [-1.254, -0.73, 5.907], [1.264, -5.087, 5.914], [0.004, -7.27, 5.913], [0.003, -2.904, 5.917], [-3.778, -0.728, 5.909], [-2.516, -7.265, 5.911], [-2.516, -2.906, 5.91], [-1.256, -5.087, 5.912], [-2.516, -0.005, 6.421], [1.26, -6.54, 6.428], [-2.515, -4.358, 6.425], [-3.771, -2.179, 6.431], [2.519, -8.719, 6.425], [-1.26, -2.179, 6.43], [-1.255, -6.542, 6.426], [0.004, -4.362, 6.428], [-2.516, -0.001, 7.963], [1.264, -6.542, 7.971], [-1.256, -2.182, 7.971], [2.519, -8.718, 7.966], [-2.516, -4.362, 7.969], [-3.779, -2.179, 7.972], [0.002, -4.361, 7.972], [-1.257, -6.543, 7.967], [1.259, -7.997, 8.478], [-2.513, -5.816, 8.48], [0.002, -5.817, 8.476], [-1.257, -3.634, 8.48], [-0.0, -1.449, 8.481], [-1.256, -7.996, 8.477], [-2.517, -1.454, 8.479], [-3.774, -3.633, 8.484], [1.262, -7.996, 10.02], [-2.508, -5.825, 10.022], [0.0, -5.814, 10.019], [0.004, -1.449, 10.024], [-1.255, -7.992, 10.022], [-1.252, -3.636, 10.021], [-2.52, -1.458, 10.024], [-3.778, -3.627, 10.029], [-1.258, -5.094, 10.513], [-1.263, -0.728, 10.507], [-2.514, -7.272, 10.526], [0.003, -7.265, 10.514], [0.002, -2.903, 10.522], [-3.771, -0.721, 10.514], [1.266, -5.088, 10.536], [-2.513, -2.911, 10.528], [0.951, -5.164, 13.253], [-2.292, -2.925, 13.716], [-1.559, -6.692, 13.645], [0.997, -8.089, 13.736], [-4.01, -0.757, 14.097], [-0.913, -1.378, 13.939], [-0.908, -4.779, 14.032], [0.059, -3.167, 15.019], [-0.568, -7.933, 15.277], [-2.366, -4.842, 15.609], [0.168, -6.05, 15.715], [-1.78, -1.043, 15.782], [-3.056, -2.883, 15.888], [-2.47, -7.636, 16.202], [-4.152, -1.401, 17.077], [1.511, -6.162, 17.442], [-1.714, -2.977, 17.607], [0.117, -7.893, 17.667], [0.822, -4.161, 17.665], [-1.034, -0.985, 17.904], [-1.579, -5.725, 18.176], [-2.506, -8.207, 19.026], [-0.562, -4.259, 19.404], [-2.44, -1.078, 19.564], [0.809, -6.027, 19.608], [0.077, -2.269, 19.638], [-0.559, -7.808, 19.822], [-2.522, -3.854, 20.167], [-1.585, -6.335, 21.03], [-3.576, -2.368, 21.318], [0.828, -7.911, 21.531], [0.109, -4.159, 21.55], [-4.228, -0.368, 21.596], [1.519, -5.92, 21.8], [-1.659, -1.948, 22.127]]}}], "notes_on_the_results": {"notes": ["the relaxation of cell 4 stopped before it had settled, so those values aren't a fully relaxed interface's", "the search could add or remove atoms at the chemical potentials given, as if from a reservoir, and the interface energy includes what that gained; had the two crystals been their only source, with pure elements left over, the same cells would give 4.53 J/m², or less if those elements reacted in turn"]}, "run_times": ["structure search with the learned potential PET-MAD, 6 runs (210 to 246 atoms): 1,528 to 2,256 s each on 16 vCPUs (AMD EPYC, Intel Xeon).", "r²SCAN relaxation in our DFT code, 4 runs (210 to 246 atoms): 554 to 1,384 s each on 16 vCPUs (AMD EPYC, Intel Xeon).", "r²SCAN single point in our DFT code, 4 runs (210 to 246 atoms): 447 to 1,389 s each on 16 vCPUs (AMD EPYC, Intel Xeon)."]}